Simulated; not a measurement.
{"formula": "MnFe5Al4", "space_group": "Pmm2", "property": "Bader charges", "method": {"name": "r²SCAN, with Bader's analysis of the density", "program": "our DFT code", "known_error": "In our tests on over 100 crystals, our DFT code's and VASP's mean charges of an element differed by 0.01 e in the median, and by about 0.3 e at most, in perchlorates, where our DFT code's match a calculation with all the electrons."}, "notes": ["Sites are numbered by element in the order of the structure's list, and are given only where an element's atoms differ by 0.05 e or more.", "A Bader charge is not an oxidation state: in a salt it's usually smaller, and in an alloy it also counts how the atoms share the space.", "Our own script averages the atoms' charges, and gives any maximum of the density on a bond between two like atoms of a non-metal or metalloid to those atoms.", "Electrons between the atoms, as in an electride, count as an atom's unless the density has a maximum there.", "The remaining notes are on the crystal's structure and ground state.", "r²SCAN puts the magnetic metals Cr, Fe and Co too low in energy beside many of their compounds, so one that has been made can seem unstable, most of all where that element is among its competing phases.", "r²SCAN can give a metal moments that are too large, or that the real one lacks, and can choose the wrong order."], "caution": "The crystal's structure or ground state is in some doubt; see the notes after the results.", "values": {"mean_charges_e": {"Mn": 0.13, "Fe": -0.77, "Al": 0.93}, "charges_of_unlike_sites_e": {"Fe1": -0.89, "Fe2": -0.58, "Fe3": -0.9, "Al1": 0.97, "Al2": 0.89}, "mean_basin_volumes_Å3": {"Mn": 12.6, "Fe": 15.4, "Al": 9.7}}, "structure": {"cell": {"a": 2.622, "b": 13.083, "c": 3.736}, "sites": [["Mn", "1a", 0, 0, 0], ["Fe", "1d", 0.5, 0.5, 0.4953], ["Fe", "2h", 0.5, 0.1012, 0.4947], ["Fe", "2h", 0.5, 0.3004, 0.4968], ["Al", "2g", 0, 0.1976, 0.997], ["Al", "2g", 0, 0.3993, 0.9954]], "relaxed_in": "r²SCAN", "starting_structure": "a calculated one from the Alexandria database"}, "ground_state": {"method": "r²SCAN", "program": "our DFT code", "energy_above_hull_meV_per_atom": 81, "magnetic_order": "antiferromagnetic"}, "notes_on_the_results": {"notes": ["The remaining notes are on the crystal's structure and ground state.", "The crystal's structure is within 0.1 Å of space group Pmmm.", "The crystal's relaxation began in space group P4/mmm with 10 atoms in the primitive cell, and didn't keep that symmetry.", "Against the structure on which the magnetic orders were first compared, the lowest one's relaxation strains the crystal by up to 19.6% and shifts atoms by up to 0.09 Å."]}, "run_times": {"this_property": ["Our DFT code, r²SCAN single point with Bader charges (20 atoms, 360 k-points, spin-polarised): 49 s on 16 vCPUs (AMD EPYC)."]}}